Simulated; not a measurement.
{"formula": "BaAuAl6", "space_group": "P4/mmm", "property": "Mössbauer parameters", "of": {"nucleus": "197Au"}, "method": {"name": "r²SCAN", "program": "dft", "known_error": "Those of linear gold(I) were 11 to 38% too small, and those of square-planar gold(III) up to 1.9 mm/s off, most of all where the measured one is near zero."}, "notes": ["Spin–orbit coupling is left out, which can move the gradients at and beside Au. In our tests it moved some heavy elements' by next to nothing, and Bi's in Bi₂Se₃ by over half.", "The line was fitted to shifts from −1.47 to +2.45 mm/s, so one outside that range may be further off."], "structure": {"cell": {"a": 4.458, "c": 8.521}, "sites": [["Ba", "1a", 0, 0, 0], ["Au", "1b", 0, 0, 0.5], ["Al", "2h", 0.5, 0.5, 0.1559], ["Al", "4i", 0, 0.5, 0.3327]], "relaxed_in": "r²SCAN", "starting_structure": "a calculated one from the Open Quantum Materials Database"}, "values": {"sites": {"Au": {"isomer_shift_mm_per_s": null, "quadrupole_splitting_mm_per_s": 0.64, "Vzz_1e21_V_per_m2": 6.06, "asymmetry": 0, "Vzz_axis": "along c"}}}, "ground_state": {"method": "r²SCAN", "program": "dft", "energy_above_hull_meV_per_atom": 8, "magnetic_order": "none"}, "notes_on_the_results": {"notes": ["The parameters are for atoms at rest. Velocities are for the γ ray of 77.3 keV. The splitting has the sign of eQVzz, for the ground level's tabulated quadrupole moment Q of +547 mb (Stone, IAEA, INDC(NDS)-0833, 2021).", "At Au the isomer shift comes out as +4.77 mm/s.", "By Löwdin's projections in the DFT code, Au's d orbitals hold 9.50 electrons, and dxy + dx²−y² − (dxz + dyz)/2 − dz² is −0.04, with z along the axis of Vzz. These counts move charge from anions to cations, so they compare only between sites with like neighbours, and to about 0.03 electron. A positive imbalance makes Vzz more positive, but uneven p orbitals, which aren't counted, often outweigh it.", "The isomer shift is against a source in Pt, from the density at the nucleus by a straight line that is fitted to the measured shifts of 12 sites. It misses those by nearly a fifth of their range, so the shift isn't given as a value."]}, "run_times": {"this_property": ["r²SCAN single point with electric field gradients (8 atoms, 2,268 k-points): 69 s on 4 vCPUs (Intel Xeon).", "r²SCAN single point with electric field gradients on a coarser k-mesh as a check (8 atoms, 1,152 k-points): 18 s on 4 vCPUs (Intel Xeon).", "r²SCAN single point (8 atoms, 512 k-points): 10 s on 4 vCPUs (AMD EPYC).", "Together these used 6.5 vCPU-minutes."]}}